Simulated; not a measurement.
{"material": "F-43m NiMnSb(100) on Ia-3 AgSbF₆(100)", "family": "metals on semiconductors and insulators", "design": {"substrate": "AgSbF6", "film": "NiMnSb", "fit": 1}, "method": "One abrupt interface between two stoichiometric slabs in vacuum, at 0 K, with the film strained to the substrate. Indices are on the axes of each space group's standard setting. Each crystal was relaxed beforehand in r²SCAN+rVV10 in VASP. The learned potential PET-MAD ranked its faces and endings, and with D3 chose the arrangement, and but for magnetic metals and some other magnets set the film's thinning and inner displacements and each slab's far face, which DFT holds as they are. r²SCAN+rVV10 in our DFT code (PAW, 480 eV, dipole correction) relaxed up to 6 Å on each side of the interface, and the same atoms of each slab alone, for up to three pairs of endings. The values are those of the pair with the highest work of separation less the cost of its two cuts, which is the potential's less what the bare slabs gain in DFT. Band edges are those of the unstrained bulk crystals in HSE06, plus any spin–orbit shift from r²SCAN in VASP, lined up by the atoms' potentials in each slab's middle, and followed to the interface along any field there.", "check_against_measurements": {"summary": "The barriers were compared with published measurements on 249 pairs, whatever face was measured and with a pair's two barriers related by its measured gap, and were 0.45 eV off for electrons and 0.53 for holes (root mean square), with the largest misses on wide gaps. Their differences between two substrates under one metal beat predicting none, though for electrons only narrowly without the gaps of over 5 eV, but those between two metals on one substrate didn't: they were 0.44 eV off against 0.38, though 70% of those measured at 0.2 eV or more had the right sign. The works were compared with those of 62 pairs, mostly from liquid drops on ceramics or glass and then raised by 28% (the median by which the solid metals' calculated surface energies exceed their liquids' measured surface tensions), and were 0.76 J/m² too high on average, most of all on nitrides, SiC and diamond, and their differences were worse than predicting none (1.04 against 0.54 J/m²). The dipole is unchecked. Where two metals' barriers were calculated to differ by 0.65 eV or more, the measured difference was typically a third of that, so a ranking of metals is the calculation's, and may not hold in real contacts. The 25 electron barriers that were calculated at 0.6 eV or less, with 1.5 eV or more for holes, were 0.5 eV too low on average. About a fifth of the library was added after this comparison: most of its magnets, ordered alloys and semimetals, every crystal of over 24 atoms, and those with Pr, Nd or a noble gas. Eleven electron barriers with those metals, seven of them Cr's, were then 0.77 eV off, or 0.43 without Cr on BN, which was 2.2 eV too low. Three more were stopped unfinished.", "properties": {"electron barrier": {"bar": "missed, with an error in a change of substrate of 0.63 eV, against a bar of 0.40 and 1.31 for predicting no change", "least_change_taken_as_resolved": "0.65 eV"}, "hole barrier": {"bar": "missed, with an error in a change of substrate of 0.80 eV, against a bar of 0.40 and 1.71 for predicting no change", "least_change_taken_as_resolved": "0.8 eV"}}, "failed": {"a barrier's change between two metals on one substrate": "an error of 0.44 eV, against a bar of 0.40 and 0.38 for predicting no change", "work of separation": "an error in a change of 1.04 J/m², against a bar of 0.45 and 0.54 for predicting no change"}}, "known_limit": "Against measurements of liquid metals on crystals with a gap, this method's works of separation did worse than predicting no change. They are those of ideal, clean faces, and can be many times the measured ones, above all on diamond, SiC and nitrides.", "warnings": ["r²SCAN often makes a magnetic metal's moments too large, as it may NiMnSb's.", "Only those faces of AgSbF₆ that have small cells were tried, so it may have one of lower energy.", "Nothing tests how far the two crystals would react in time, or whether this interface could be grown. Other faces, endings or oxygen contents can give very different values."], "caution": "Some of these results are doubtful; see the notes after them.", "substrate": {"formula": "AgSbF6", "space_group": "Ia-3", "lattice_lengths_A": [9.587, 9.587, 9.587], "face": "(100)", "cells_in_the_ending": 1, "outer_planes_before_relaxing": "Ag₂, F₄ at 1.0 Å, F₄ at 1.3 Å, F₄ at 1.8 Å (the cut goes through a plane of Ag₄, and leaves it partly filled, with Ag₂)", "on_the_relaxed_bare_face": "each element's outermost atom lies at a depth of 0.0 Å for F, 0.0 Å for Ag and 1.4 Å for Sb", "hse06_gap_eV": 3.34, "r2scan_rvv10_gap_without_spin_orbit_coupling_eV": 2.0, "spin_orbit_coupling_included": true, "bare_ionisation_energy_eV": 8.32, "bare_electron_affinity_eV": 4.98}, "film": {"formula": "NiMnSb", "space_group": "F-43m", "lattice_lengths_A": [5.867, 5.867, 5.867], "face": "(100)", "cells_in_the_ending": 1, "outer_planes_before_relaxing": "Ni, MnSb at 1.5 Å, Ni at 2.9 Å", "on_the_relaxed_bare_face": "each element's outermost atom lies at a depth of 0.0 Å for Ni, 1.2 Å for Sb and 1.3 Å for Mn", "note": "The lattice lengths are the unstrained crystal's, and the bare levels the strained film's.", "bare_work_function_eV": 4.08}, "fit": "5 cells of NiMnSb(100) on 1 of AgSbF₆(100), with [031] along [001], in 91.9 Å² and 188 atoms; the film is strained by +3.4% and +3.4% in the plane and −3.7% along its normal", "values": {"electron_barrier_eV": 0.29, "hole_barrier_eV": 3.05, "work_of_separation_J_per_m2": 1.21, "shortest_distance_across_A": 2.04, "interface_dipole_eV": -1.19}, "standard_errors": {"electron_barrier_eV": 0.2, "hole_barrier_eV": 0.2, "interface_dipole_eV": 0.2}, "definitions": {"electron_barrier_eV": "The substrate's conduction edge less the Fermi level.", "hole_barrier_eV": "The Fermi level less the substrate's valence edge.", "work_of_separation_J_per_m2": "The energy to part the interface into two relaxed slabs, with the film still strained.", "shortest_distance_across_A": "The shortest distance between an atom of the substrate and one of the film.", "interface_dipole_eV": "How far joining raises the film's levels against the substrate's, from where a common vacuum level puts them.", "standard_errors": "Rough allowances for tied endings, a field in a slab, charge in r²SCAN's bands or a semimetal's gap on the k-mesh. They aren't statistical, and leave out the method's own error."}, "search": ["the learned potential PET-MAD, with D3's dispersion, relaxed 64 placings of 2 pairs of endings, and has a work of separation of 1.50 J/m² for this one", "AgSbF₆ ends, before relaxing and in one cell of its face, in Ag₂, F₄ at 1.0 Å, F₄ at 1.3 Å, F₄ at 1.8 Å (the cut goes through a plane of Ag₄, and leaves it partly filled, with Ag₂)", "NiMnSb ends, before relaxing and in one cell of its face, in Ni, MnSb at 1.5 Å, Ni at 2.9 Å", "the potential has no spin, and was given Ti in place of Mn", "in the search, magnetic NiMnSb kept its bulk's structure throughout"], "other_endings": ["in the same DFT with NiMnSb ending in MnSb, Ni at 1.5 Å, MnSb at 2.9 Å, which ranks 0.37 J/m² behind: electron barrier 0.83 eV, hole barrier 2.51 eV, dipole −1.46 eV and work of separation 0.95 J/m², with a bare work function of 4.35 eV for NiMnSb and Mn–F nearest across (its joined cell's furthest atom, of F, moved 2.74 Å; less sure, for a rearranged joined cell and the start of a reaction or of mixing)"], "bonding": "shortest distance across 2.04 Å (Ni–F, the film's atom first); contacts within 1.17 times their covalent radii and 0.7 Å of both atoms' shortest: Ni–F 3.3 per nm² at 2.04–2.08 Å, Mn–Ag 4.4 per nm² at 2.65–3.32 Å, Ni–Ag 1.1 per nm² at 2.72 Å, Sb–Ag 4.4 per nm² at 2.80–2.97 Å", "magnetism": ["bulk NiMnSb is ferromagnetic, with 3.9 µB on Mn and 4.0 µB for each formula unit, which came lowest from 9 collinear starts in VASP's r²SCAN before it was relaxed, by 77 meV for each magnetic atom; longer and non-collinear orders weren't tried, and the real crystal's may differ", "in our DFT code's spheres, which differ from VASP's, its magnetic atoms nearest the interface have 3.9 to 4.0 µB on Mn, against 4.0 µB on Mn at the bare face; inside the slab they have 3.9 µB on Mn", "with spins started as in the bulk, the joined cell has 86.1 µB, and its parts 85.6"], "moments_of_the_structures_atoms_bohr_magnetons": [0.0, 0.0, -0.0, -0.0, -0.0, -0.0, -0.0, -0.0, -0.0, -0.0, -0.0, -0.0, -0.0, 0.0, -0.0, -0.0, -0.0, -0.0, -0.0, -0.0, -0.0, -0.0, -0.0, -0.0, -0.0, -0.0, -0.0, -0.0, -0.0, -0.0, -0.0, -0.0, -0.0, -0.0, -0.0, -0.0, -0.0, -0.0, -0.0, -0.0, -0.0, -0.0, -0.0, -0.0, -0.0, -0.0, -0.0, -0.0, -0.0, -0.0, -0.0, -0.0, -0.0, -0.0, -0.0, -0.0, -0.0, -0.0, -0.0, -0.0, -0.0, -0.0, 0.0, 0.0, 0.0, 0.0, 0.0, 0.0, 0.0, 0.0, 0.0, 0.0, 0.0, 0.0, 0.0, 0.0, 0.0, 0.0, 0.0, 0.0, 0.0, 0.0, 0.0, 0.0, 0.0, 0.0, 0.0, 0.0, 0.0, 0.0, 0.0, 0.0, 0.0, 0.0, 0.0, 0.0, 0.0, 0.0, 0.0, 0.0, 0.0, 0.0, 0.0, 0.0, 0.0, 0.0, 0.0, 0.0, 0.0, 0.0, 0.0, 0.0, 0.0, 0.0, 0.0, 0.0, 0.0, 0.01, 0.01, 0.0, 0.01, 0.01, 0.01, 0.0, 0.01, 0.01, 0.02, 0.02, 4.17, -0.1, 0.11, 3.9, -0.07, 0.19, 3.9, -0.06, 0.22, 4.04, -0.03, 0.71, 4.17, -0.1, 0.11, 3.9, -0.07, 0.19, 3.91, -0.06, 0.19, 3.9, -0.03, 0.49, 4.17, -0.1, 0.11, 3.9, -0.07, 0.19, 3.9, -0.06, 0.22, 3.95, -0.02, 0.44, 4.17, -0.1, 0.11, 3.9, -0.07, 0.19, 3.92, -0.06, 0.2, 4.04, -0.03, 0.42, 4.17, -0.1, 0.11, 3.9, -0.07, 0.19, 3.92, -0.06, 0.21, 3.93, -0.02, 0.43], "structure": {"cell_A": [[9.587, 0.0, 0.0], [0.0, 9.587, 0.0], [0.0, 0.0, 43.2]], "symbols": "Ag Ag F F F F F F F F F F F F Sb Sb Sb Sb F F F F F F F F F F F F Ag Ag Ag Ag F F F F F F F F F F F F Sb Sb Sb Sb F F F F F F F F F F F F Ag Ag Ag Ag F F F F F F F F F F F F Sb Sb Sb Sb F F F F F F F F F F F F Ag Ag Ag Ag F F F F F F F F F F F F Sb Sb Sb Sb F F F F F F F F F F F F Ag Ag Mn Sb Ni Mn Sb Ni Mn Sb Ni Mn Sb Ni Mn Sb Ni Mn Sb Ni Mn Sb Ni Mn Sb Ni Mn Sb Ni Mn Sb Ni Mn Sb Ni Mn Sb Ni Mn Sb Ni Mn Sb Ni Mn Sb Ni Mn Sb Ni Mn Sb Ni Mn Sb Ni Mn Sb Ni Mn Sb Ni", "substrate_atoms": 128, "positions_from_the_learned_potential_A": [[7.29, 6.81, 7.17], [7.08, 2.76, 7.14], [8.57, 4.52, 7.11], [3.6, 0.52, 7.18], [5.8, 5.05, 7.1], [1.2, 9.05, 7.19], [0.63, 6.43, 7.59], [9.16, 1.59, 7.41], [5.22, 7.99, 7.39], [4.16, 3.14, 7.59], [1.48, 3.79, 7.92], [3.31, 5.79, 7.93], [8.22, 8.74, 7.82], [6.16, 0.84, 7.81], [0.16, 4.93, 8.6], [4.63, 4.65, 8.6], [0.11, 0.15, 8.54], [4.69, 9.43, 8.53], [8.26, 5.94, 9.3], [6.13, 3.64, 9.28], [1.5, 1.18, 9.3], [3.3, 8.4, 9.3], [9.0, 3.46, 9.57], [0.47, 8.28, 9.72], [4.33, 1.3, 9.72], [5.38, 6.12, 9.56], [1.2, 5.43, 10.11], [5.91, 8.8, 9.87], [3.61, 4.16, 10.12], [8.48, 0.79, 9.88], [2.61, 2.21, 11.16], [2.18, 7.37, 11.16], [7.02, 7.06, 11.12], [7.35, 2.51, 11.11], [3.7, 9.0, 12.02], [8.49, 5.38, 12.02], [1.09, 0.59, 12.02], [5.89, 4.21, 12.02], [5.38, 1.44, 12.37], [4.21, 6.24, 12.37], [0.59, 3.35, 12.37], [9.0, 8.15, 12.37], [6.24, 8.49, 12.87], [8.15, 1.09, 12.87], [3.35, 3.7, 12.87], [1.44, 5.89, 12.87], [4.79, 0.0, 13.46], [0.0, 0.0, 13.46], [4.79, 4.79, 13.46], [0.0, 4.79, 13.46], [3.35, 1.09, 14.05], [1.44, 8.49, 14.05], [6.24, 5.89, 14.05], [8.15, 3.7, 14.05], [4.21, 8.15, 14.55], [5.38, 3.35, 14.55], [9.0, 6.24, 14.55], [0.59, 1.44, 14.55], [5.89, 0.59, 14.9], [1.09, 4.21, 14.9], [8.49, 9.0, 14.9], [3.7, 5.38, 14.9], [7.19, 7.19, 15.86], [7.19, 2.4, 15.86], [2.4, 2.4, 15.86], [2.4, 7.19, 15.86], [8.49, 4.21, 16.81], [3.7, 0.59, 16.81], [5.89, 5.38, 16.81], [1.09, 9.0, 16.81], [0.59, 6.24, 17.16], [9.0, 1.44, 17.16], [5.38, 8.15, 17.16], [4.21, 3.35, 17.16], [1.44, 3.7, 17.67], [3.35, 5.89, 17.67], [8.15, 8.49, 17.67], [6.24, 1.09, 17.67], [0.0, 4.79, 18.25], [4.79, 4.79, 18.25], [0.0, 0.0, 18.25], [4.79, 0.0, 18.25], [8.15, 5.89, 18.84], [6.24, 3.7, 18.84], [1.44, 1.09, 18.84], [3.35, 8.49, 18.84], [9.0, 3.35, 19.35], [0.59, 8.15, 19.35], [4.21, 1.44, 19.35], [5.38, 6.24, 19.35], [1.09, 5.38, 19.7], [5.89, 9.0, 19.7], [3.7, 4.21, 19.7], [8.49, 0.59, 19.7], [2.13, 2.63, 20.46], [2.34, 7.18, 20.61], [7.26, 7.21, 20.53], [7.1, 2.26, 20.46], [3.82, 8.88, 21.59], [8.22, 5.24, 21.97], [1.09, 0.69, 21.61], [5.86, 4.12, 21.53], [5.5, 1.44, 22.02], [4.17, 6.24, 21.82], [0.37, 3.19, 22.32], [9.03, 8.13, 21.91], [6.39, 8.45, 22.48], [8.19, 1.11, 22.65], [3.3, 3.68, 22.43], [1.19, 5.75, 22.62], [4.92, 9.51, 22.98], [0.05, 9.54, 23.02], [4.77, 4.8, 22.9], [9.4, 4.68, 23.34], [3.42, 0.96, 23.6], [1.58, 8.41, 23.41], [6.16, 5.83, 23.64], [8.03, 3.63, 24.29], [4.37, 8.11, 24.19], [5.32, 3.36, 24.06], [8.77, 6.17, 24.44], [0.75, 1.25, 24.3], [5.89, 0.53, 24.58], [0.9, 4.15, 24.81], [8.73, 8.83, 24.53], [3.57, 5.5, 24.29], [3.4, 2.62, 25.21], [2.23, 7.93, 25.56], [9.15, 2.2, 36.1], [8.19, 5.07, 36.1], [0.52, 4.12, 34.69], [8.19, 5.07, 33.28], [9.15, 2.2, 33.28], [7.24, 3.16, 31.87], [9.15, 2.2, 30.45], [8.19, 5.07, 30.45], [0.52, 4.12, 29.04], [8.19, 5.07, 27.63], [9.15, 2.2, 27.63], [7.24, 3.16, 26.22], [1.48, 6.03, 36.1], [0.52, 8.91, 36.1], [2.44, 7.95, 34.69], [0.52, 8.91, 33.28], [1.48, 6.03, 33.28], [9.15, 6.99, 31.87], [1.48, 6.03, 30.45], [0.52, 8.91, 30.45], [2.44, 7.95, 29.04], [0.52, 8.91, 27.63], [1.48, 6.03, 27.63], [9.15, 6.99, 26.22], [5.32, 4.12, 36.1], [4.36, 6.99, 36.1], [6.28, 6.03, 34.69], [4.36, 6.99, 33.28], [5.32, 4.12, 33.28], [3.4, 5.07, 31.87], [5.32, 4.12, 30.45], [4.36, 6.99, 30.45], [6.28, 6.03, 29.04], [4.36, 6.99, 27.63], [5.32, 4.12, 27.63], [3.4, 5.07, 26.22], [7.24, 7.95, 36.1], [6.28, 1.24, 36.1], [8.19, 0.28, 34.69], [6.28, 1.24, 33.28], [7.24, 7.95, 33.28], [5.32, 8.91, 31.87], [7.24, 7.95, 30.45], [6.28, 1.24, 30.45], [8.19, 0.28, 29.04], [6.28, 1.24, 27.63], [7.24, 7.95, 27.63], [5.32, 8.91, 26.22], [3.4, 0.28, 36.1], [2.44, 3.16, 36.1], [4.36, 2.2, 34.69], [2.44, 3.16, 33.28], [3.4, 0.28, 33.28], [1.48, 1.24, 31.87], [3.4, 0.28, 30.45], [2.44, 3.16, 30.45], [4.36, 2.2, 29.04], [2.44, 3.16, 27.63], [3.4, 0.28, 27.63], [1.48, 1.24, 26.22]], "relaxed_positions_A": [[7.29, 6.81, 7.17], [7.08, 2.76, 7.14], [8.57, 4.52, 7.11], [3.6, 0.52, 7.18], [5.8, 5.05, 7.1], [1.2, 9.05, 7.19], [0.63, 6.43, 7.59], [9.16, 1.59, 7.41], [5.22, 7.99, 7.39], [4.16, 3.14, 7.59], [1.48, 3.79, 7.92], [3.31, 5.79, 7.93], [8.22, 8.74, 7.82], [6.16, 0.84, 7.81], [0.16, 4.93, 8.6], [4.63, 4.65, 8.6], [0.11, 0.15, 8.54], [4.69, 9.43, 8.53], [8.26, 5.94, 9.3], [6.13, 3.64, 9.28], [1.5, 1.18, 9.3], [3.3, 8.4, 9.3], [9.0, 3.46, 9.57], [0.47, 8.28, 9.72], [4.33, 1.3, 9.72], [5.38, 6.12, 9.56], [1.2, 5.43, 10.11], [5.91, 8.8, 9.87], [3.61, 4.16, 10.12], [8.48, 0.79, 9.88], [2.61, 2.21, 11.16], [2.18, 7.37, 11.16], [7.02, 7.06, 11.12], [7.35, 2.51, 11.11], [3.7, 9.0, 12.02], [8.49, 5.38, 12.02], [1.09, 0.59, 12.02], [5.89, 4.21, 12.02], [5.38, 1.44, 12.37], [4.21, 6.24, 12.37], [0.59, 3.35, 12.37], [9.0, 8.15, 12.37], [6.24, 8.49, 12.87], [8.15, 1.09, 12.87], [3.35, 3.7, 12.87], [1.44, 5.89, 12.87], [4.79, 0.0, 13.46], [0.0, 0.0, 13.46], [4.79, 4.79, 13.46], [0.0, 4.79, 13.46], [3.35, 1.09, 14.05], [1.44, 8.49, 14.05], [6.24, 5.89, 14.05], [8.15, 3.7, 14.05], [4.21, 8.15, 14.55], [5.38, 3.35, 14.55], [9.0, 6.24, 14.55], [0.59, 1.44, 14.55], [5.89, 0.59, 14.9], [1.09, 4.21, 14.9], [8.49, 9.0, 14.9], [3.7, 5.38, 14.9], [7.19, 7.19, 15.86], [7.19, 2.4, 15.86], [2.4, 2.4, 15.86], [2.4, 7.19, 15.86], [8.49, 4.21, 16.81], [3.7, 0.59, 16.81], [5.89, 5.38, 16.81], [1.09, 9.0, 16.81], [0.59, 6.24, 17.16], [9.0, 1.44, 17.16], [5.38, 8.15, 17.16], [4.21, 3.35, 17.16], [1.44, 3.7, 17.67], [3.35, 5.89, 17.67], [8.15, 8.49, 17.67], [6.24, 1.09, 17.67], [0.0, 4.79, 18.25], [4.79, 4.79, 18.25], [0.0, 0.0, 18.25], [4.79, 0.0, 18.25], [8.15, 5.89, 18.84], [6.24, 3.7, 18.84], [1.44, 1.09, 18.84], [3.35, 8.49, 18.84], [9.0, 3.35, 19.35], [0.59, 8.15, 19.35], [4.21, 1.44, 19.35], [5.38, 6.24, 19.35], [1.09, 5.38, 19.7], [5.89, 9.0, 19.7], [3.7, 4.21, 19.7], [8.49, 0.59, 19.7], [2.24, 2.53, 20.59], [2.26, 7.24, 20.8], [7.2, 7.07, 20.71], [7.27, 2.4, 20.68], [3.8, 8.96, 21.58], [8.38, 5.18, 21.94], [1.14, 0.57, 21.63], [5.92, 4.23, 21.5], [5.49, 1.46, 21.94], [4.21, 6.27, 21.86], [0.44, 3.15, 22.2], [9.07, 8.06, 21.94], [6.37, 8.5, 22.44], [8.22, 1.01, 22.6], [3.41, 3.7, 22.39], [1.36, 5.7, 22.56], [4.91, 9.58, 22.98], [0.09, 9.48, 23.07], [4.84, 4.83, 22.94], [9.57, 4.63, 23.31], [3.46, 1.06, 23.6], [1.59, 8.37, 23.51], [6.22, 5.91, 23.63], [8.17, 3.62, 24.21], [4.34, 8.18, 24.17], [5.44, 3.4, 24.05], [9.04, 6.13, 24.4], [0.77, 1.23, 24.28], [5.89, 0.6, 24.52], [1.19, 4.07, 24.68], [8.72, 8.77, 24.56], [3.67, 5.45, 24.34], [3.77, 2.45, 25.6], [2.31, 7.94, 25.8], [9.05, 2.24, 36.1], [8.09, 5.11, 36.1], [0.42, 4.15, 34.69], [8.09, 5.11, 33.28], [9.05, 2.24, 33.28], [7.14, 3.2, 31.87], [9.04, 2.22, 30.4], [8.09, 5.11, 30.45], [0.38, 4.12, 29.03], [8.1, 5.15, 27.55], [9.04, 2.23, 27.5], [7.17, 3.27, 26.11], [1.38, 6.07, 36.1], [0.42, 8.95, 36.1], [2.34, 7.99, 34.69], [0.42, 8.95, 33.28], [1.38, 6.07, 33.28], [9.05, 7.03, 31.87], [1.38, 6.07, 30.42], [0.42, 8.96, 30.46], [2.33, 7.98, 29.04], [0.39, 8.98, 27.62], [1.33, 6.04, 27.61], [9.13, 7.14, 26.22], [5.22, 4.15, 36.1], [4.26, 7.03, 36.1], [6.18, 6.07, 34.69], [4.26, 7.03, 33.28], [5.22, 4.15, 33.28], [3.3, 5.11, 31.87], [5.23, 4.17, 30.4], [4.27, 7.03, 30.46], [6.2, 6.09, 29.0], [4.3, 7.01, 27.61], [5.25, 4.17, 27.53], [3.24, 5.12, 26.3], [7.14, 7.99, 36.1], [6.18, 1.28, 36.1], [8.09, 0.32, 34.69], [6.18, 1.28, 33.28], [7.14, 7.99, 33.28], [5.22, 8.95, 31.87], [7.14, 8.0, 30.39], [6.18, 1.27, 30.45], [8.08, 0.33, 28.99], [6.21, 1.33, 27.55], [7.13, 8.0, 27.51], [5.17, 8.94, 26.28], [3.3, 0.32, 36.1], [2.34, 3.2, 36.1], [4.26, 2.24, 34.69], [2.34, 3.2, 33.28], [3.3, 0.32, 33.28], [1.38, 1.28, 31.87], [3.31, 0.32, 30.43], [2.34, 3.2, 30.47], [4.28, 2.27, 29.04], [2.27, 3.21, 27.65], [3.32, 0.35, 27.61], [1.43, 1.23, 26.25]], "largest_force_eV_per_A": 0.177}, "notes_on_the_results": {"warnings": ["AgSbF₆'s bare levels, and so the dipole, are those of its partly filled plane, and may be far from a real surface's. So may the line-up, where the crystals hardly bond.", "The Fermi level has reached r²SCAN's own conduction band, whose carriers hold it back, so the barriers are less sure. The edges are read just behind the relaxed atoms.", "The joined cell has rearranged, moving an atom of Ag in AgSbF₆ by 1.4 Å, and another search could end elsewhere.", "Relaxation hadn't settled in the joined cell (0.18 eV/Å).", "AgSbF₆ relaxed to a volume 6% under that of the measured structure from which it started."]}, "run_times": ["structure search with the learned potential PET-MAD and D3 (188 atoms): 866 s on 16 vCPUs (AMD EPYC).", "r²SCAN+rVV10 potentials and edges of a bulk crystal in our DFT code (32 atoms): 9 s on 16 vCPUs (AMD EPYC).", "HSE06 band edges of a bulk crystal in our DFT code (32 atoms): 10 s on 60 vCPUs (AMD EPYC).", "r²SCAN+rVV10 relaxation of a slab in our DFT code, 8 runs (60 to 188 atoms): 112 to 4,540 s each on 16 vCPUs (Intel Xeon).", "r²SCAN+rVV10 single point of a slab in our DFT code, 2 runs (188 atoms): 1,139 to 1,363 s each on 60 vCPUs (Intel Xeon).", "r²SCAN+rVV10 single point of a slab in our DFT code, 3 runs (60 to 128 atoms): 206 to 292 s each on 16 vCPUs (Intel Xeon)."]}